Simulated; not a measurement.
{"formula": "C14H16O2", "space_group": "P2_1", "property": "spin–orbit splittings at the band edges", "method": {"name": "r²SCAN with spin–orbit coupling", "program": "dft", "known_error": "In our tests on 11 semiconductors with no atom heavier than tellurium, r²SCAN's split-off energies were typically 5% under the measured ones (in Carrier and Wei, arXiv:cond-mat/0403409), while its gaps are usually too narrow, and its spin splittings have had only one test against measurement (Sakano et al., arXiv:1205.3005)."}, "notes": ["The bands, and so the gap, were made self-consistent with spin–orbit coupling, with no atom moved.", "Coordinates of k are in the reciprocal axes of the conventional cell.", "The remaining notes are on the crystal's structure and ground state.", "In a crystal of molecules, the gap in r²SCAN+rVV10 was typically 35 to 45% narrower than by G₀W₀ in our tests."], "structure": {"cell": {"a": 7.088, "b": 6.488, "c": 11.249, "beta": 90.73}, "sites": [["C", "2a", 0.0578, 0, 0.1824], ["C", "2a", 0.1457, 0.5166, 0.8608], ["C", "2a", 0.1533, 0.5194, 0.9962], ["C", "2a", 0.1669, 0.3133, 0.4856], ["C", "2a", 0.1953, 0.4405, 0.3879], ["C", "2a", 0.2142, 0.231, 0.7037], ["C", "2a", 0.2335, 0.3711, 0.5979], ["C", "2a", 0.2481, 0.7098, 0.8107], ["C", "2a", 0.2775, 0.3364, 0.8184], ["C", "2a", 0.2886, 0.6282, 0.4016], ["C", "2a", 0.3279, 0.5591, 0.6112], ["C", "2a", 0.344, 0.5386, 0.0564], ["C", "2a", 0.3532, 0.6877, 0.5137], ["C", "2a", 0.4022, 0.6168, 0.7329], ["H", "2a", 0.0668, 0.0118, 0.2791], ["H", "2a", 0.0706, 0.1725, 0.7109], ["H", "2a", 0.0939, 0.167, 0.4751], ["H", "2a", 0.12, 0.8541, 0.1556], ["H", "2a", 0.1415, 0.1235, 0.1437], ["H", "2a", 0.1444, 0.3938, 0.3006], ["H", "2a", 0.1496, 0.8067, 0.7611], ["H", "2a", 0.2994, 0.2215, 0.8882], ["H", "2a", 0.3051, 0.0962, 0.6908], ["H", "2a", 0.3101, 0.8042, 0.8813], ["H", "2a", 0.3135, 0.727, 0.3256], ["H", "2a", 0.3476, 0.4407, 0.1352], ["H", "2a", 0.3612, 0.6974, 0.0874], ["H", "2a", 0.4267, 0.8333, 0.525], ["H", "2a", 0.4605, 0.503, -0.0025], ["H", "2a", 0.4723, 0.2134, 0.2744], ["O", "2a", 0.0113, 0.5069, 0.0557], ["O", "2a", 0.4555, 0.434, 0.7968]], "relaxed_in": "r²SCAN+rVV10", "starting_structure": "a measured one from the Crystallography Open Database"}, "values": {"r²SCAN_gap_without_the_coupling_eV": 4.1, "r²SCAN_gap_with_the_coupling_eV": 4.1, "valence_top_at": "zone-boundary point k = (0.5, 0, −0.5)", "conduction_bottom_at": "zone-boundary point k = (0.5, 0, −0.5)", "valence_spin_splitting_meV": 0, "valence_spin_splitting_coefficient_α_eV_Å": "under 0.05", "conduction_spin_splitting_meV": 0, "conduction_spin_splitting_coefficient_α_eV_Å": "under 0.05"}, "ground_state": {"method": "r²SCAN+rVV10", "program": "dft", "energy_above_hull_meV_per_atom": 150, "magnetic_order": "none"}, "notes_on_the_results": {"notes": ["Without the coupling, neither edge is a threefold level that lies clear of the other bands, so no split-off energy is given.", "Spins at the valence edge: the band's two branches lie within 1 meV of each other. Near the zone-boundary point k = (0.5, 0, −0.5) they have no splitting that is linear in k, or one with a coefficient under 0.05 eV Å.", "Spins at the conduction edge: the band's two branches lie within 1 meV of each other. Near the zone-boundary point k = (0.5, 0, −0.5) they have no splitting that is linear in k, or one with a coefficient under 0.05 eV Å.", "The remaining notes are on the crystal's structure and ground state.", "Its volume ends 8% smaller than in the measured structure from which it began. The calculation leaves out thermal and zero-point expansion."]}, "run_times": {"this_property": ["r²SCAN single point, 2 runs (64 atoms): 13 s (18 k-points) and 18 s (72 k-points) on 16 vCPUs (Intel Xeon).", "r²SCAN single point with band energies, 3 runs (64 atoms, 18 k-points): from 15 s (bands at 10 k-points) to 39 s (bands at 52 k-points) on 16 vCPUs (Intel Xeon), summing to 86 s.", "r²SCAN+SOC single point with band energies (64 atoms, 18 k-points, with a search for the band edges over many further k-points): 2.6 min on 16 vCPUs (Intel Xeon).", "Together these used 73 vCPU-minutes."]}}